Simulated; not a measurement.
{"formula": "YRhAl3", "space_group": "Pnma", "property": "relaxed structure and formation energy", "method": {"name": "r²SCAN", "program": "dft", "known_error": "On alloys and other crystals with few anions or none in our tests, it missed measured formation enthalpies by 0.05 eV per atom and volumes by 1.5% on average. Its competing phases and elements may have used any of our builds. Put on one zero, their energies agreed within 0.13 meV per atom in nine of ten, but about one magnetic run in fifty ended in another state."}, "notes": ["A learned potential took the relaxation's first steps, and DFT finished it. No distortion of lower symmetry was looked for, except any that an order of spins or orbitals brings, so the crystal may be unstable against one.", "The hull is built from a list of measured and predicted phases of these elements, in the same method. Most of those were relaxed by a learned potential and then loosely by DFT, which in a few left the potential's cell as it was.", "In our tests the cohesive energies of 22 transition metals missed by 0.4 eV per atom on average, and a compound carries its elements' errors in proportion.", "The states at the Fermi level are averaged over about 0.1 eV.", "A label such as Al1 counts that element's sites, in the structure's order.", "The formation energy is relative to hcp Y (ferromagnetic in r²SCAN, unlike the real metal; the moments lower that metal by about 40 meV per Y atom), fcc Rh and fcc Al.", "Our list of phases has no other structure of this formula, so none was compared."], "values": {"formation_energy_eV_per_atom": -0.79, "energy_above_hull_meV_per_atom": 70, "cohesive_energy_eV_per_atom": 4.86, "band_gap_eV": 0.0, "states_at_fermi_level_per_eV_per_atom": 0.43, "unenhanced_sommerfeld_coefficient_mJ_per_K2_per_mol_of_atoms": 1.01, "density_g_per_cm3": 4.87, "volume_Å3_per_atom": 18.6, "magnetic_order": "none", "dimensions_of_bonding": 3, "is_polar": false, "nearest_neighbours_Å": {"Rh–Al": 2.4, "Y–Al": 3.06}, "neighbours": {"Y": "11 Al (10 at 3.06 to 3.42 and 1 at 3.84 Å), 2 Rh at 3.14 Å and 2 Y at 3.82 Å [2 more Rh at 3.73 to 3.78 Å]", "Rh": "7 Al at 2.40 to 2.58 Å and 2 Y at 3.14 Å", "Al1": "3 Rh (1 at 2.52 and 2 at 2.58 Å), 6 Al at 2.68 to 3.03 Å and 3 Y (2 at 3.06 and 1 at 3.18 Å) [distorted cuboctahedron]", "Al2": "2 Rh at 2.54 Å, 6 Al at 2.68 to 2.99 Å and 4 Y (2 at 3.07, 1 at 3.42 and 1 at 3.84 Å)", "Al3": "2 Rh at 2.40 and 2.43 Å (159° apart), 6 Al (2 at 2.96, 2 at 2.99 and 2 at 3.03 Å) and 4 Y (1 at 3.29, 2 at 3.32 and 1 at 3.35 Å) [distorted cuboctahedron]"}, "lowest_mixture_of_other_formulas": [{"formula": "Y2Rh3Al9", "space_group": "Cmcm", "share_of_atoms": 0.7, "formation_energy_eV_per_atom": -0.894, "structure_is_from": "the Materials Project"}, {"formula": "Y2RhAl3", "space_group": "P6_3/mmc", "share_of_atoms": 0.3, "formation_energy_eV_per_atom": -0.781, "structure_is_from": "Alexandria"}], "energy_above_that_mixture_meV_per_atom": 70}, "structure": {"cell": {"a": 8.305, "b": 4.147, "c": 10.8}, "sites": [["Y", "4c", 0.1919, 0.25, 0.0156], ["Rh", "4c", 0.1152, 0.25, 0.356], ["Al", "4c", 0.052, 0.25, 0.5845], ["Al", "4c", 0.3487, 0.25, 0.7224], ["Al", "4c", 0.3924, 0.25, 0.2849]], "relaxed_in": "r²SCAN", "before_relaxation": {"source": "a calculated one from the Alexandria database", "space_group": "Pnma", "cell": {"a": 8.338, "b": 4.165, "c": 10.845}, "sites": [["Y", "4c", 0.192, 0.25, 0.0158], ["Rh", "4c", 0.114, 0.25, 0.3558], ["Al", "4c", 0.0529, 0.25, 0.5848], ["Al", "4c", 0.3485, 0.25, 0.7216], ["Al", "4c", 0.393, 0.25, 0.2878]]}}, "notes_on_the_results": {"notes": ["No lower state came from starting with parallel or opposed spins."]}, "run_times": {"relaxation_and_ground_state": ["The learned potential PET-MAD, first guess at the structure, which DFT may not use (20 atoms): 12 s on 4 vCPUs (Intel Xeon).", "r²SCAN single point, 3 runs (20 atoms): from 17 s (112 k-points, light settings) to 32 s (36 k-points, spin-polarised) on 4 vCPUs, summing to 74 s.", "r²SCAN single point, 10 runs: from 7 s (20 atoms, 150 k-points, light settings) to 42 s (40 atoms, 75 k-points, spin-polarised, light settings) on 16 vCPUs, summing to 2.9 min.", "r²SCAN relaxation, 2 runs (20 atoms): 14 s (240 k-points, 4 steps) and 19 s (120 k-points, 6 steps) on 16 vCPUs.", "r²SCAN single point with band energies (20 atoms, 120 k-points, bands at 147 k-points): 25 s on 16 vCPUs (Intel Xeon).", "Together these used 68 vCPU-minutes."]}}